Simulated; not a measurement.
{"formula": "TbNpPo4", "space_group": "Imm2", "property": "Mössbauer parameters", "of": {"nucleus": "237Np"}, "method": {"name": "r²SCAN+rVV10", "program": "our DFT code", "known_error": "In our tests its isomer shifts missed 6 measured ones by 6 mm/s on average, of a range of 92."}, "notes": ["The parameters are for atoms at rest. They are calculated with harder PAW data than usual. Velocities are for the γ ray of 59.54 keV. The coupling is eQVzz, for the ground level's tabulated quadrupole moment Q of +3886 mb (Stone, IAEA, INDC(NDS)-0833, 2021).", "Spin–orbit coupling is left out, which can move the gradients at and beside Np and Po. In our tests it moved some heavy elements' by next to nothing, and Bi's in Bi₂Se₃ by over half.", "The gradients are those of the magnetic state, whose order, uneven filling of the orbitals or slight distortion can give a site a gradient or an asymmetry that the structure's symmetry forbids.", "The remaining notes are on the crystal's structure and ground state.", "Nearly all the compounds of Po from which the hull is built are copies of like elements' compounds, so a missing competing phase is likelier than usual.", "Tb is calculated as trivalent, with its 4f electrons held in the core, so their moment and levels are left out. Its PAW file is pslibrary's, regenerated with an added f projector that was set by agreement with VASP.", "A partly filled 5f shell has several states in r²SCAN, and a calculation can end in one that is up to 0.1 eV per atom above the lowest, with another gap and another ranking of the magnetic orders. In our tests, r²SCAN's volumes for metals with moments on uranium, plutonium or americium ran from 6% too small to 15% too large.", "The ground state's moments on neptunium are the spins alone, without the orbital moments that spin–orbit coupling brings. The real moments on neptunium, and their order, may be quite different, and in many such metals they vanish.", "DFT can miss strong correlation in the 5f bands of neptunium, so the real states at the Fermi level may be quite different.", "The ground state's values with spin–orbit coupling are our DFT code's without it, plus the changes that VASP finds in r²SCAN, since our DFT code can't add it with our PAW files that hold 4f electrons in the core.", "r²SCAN+rVV10 can give a metal moments that are too large, or that the real one lacks, and can choose the wrong order."], "caution": "The crystal's structure or ground state is in some doubt; see the notes after the results.", "values": {"sites": {"Np": {"isomer_shift_mm_per_s": 21, "quadrupole_coupling_mm_per_s": null}}}, "structure": {"cell": {"a": 4.324, "b": 6.333, "c": 14.701}, "sites": [["Tb", "2a", 0, 0, 0], ["Np", "2a", 0, 0, 0.278], ["Po", "2b", 0, 0.5, 0.3453], ["Po", "2b", 0, 0.5, 0.9369], ["Po", "4d", 0, 0.2521, 0.639]], "relaxed_in": "r²SCAN+rVV10", "starting_structure": "a guess, made by putting other elements into another crystal's structure, with its cell estimated from like compounds, by learned potentials and a fit to DFT's volumes"}, "ground_state": {"method": "r²SCAN+rVV10", "program": "our DFT code", "energy_above_hull_meV_per_atom": 24, "magnetic_order_without_4f_moments": "ferromagnetic", "kind_of_order_is_decided_in_this_method": false}, "notes_on_the_results": {"notes": ["At Np the calculation gives a quadrupole coupling eQVzz of +9.38 mm/s, from Vzz = +4.79 along b and η = 0.02, with Vzz in 10²¹ V/m².", "No quadrupole coupling is given as a value, since the f shell may be partly filled, and this calculation can't be relied on for which of its orbitals are filled.", "No hyperfine field is given, since at Np it usually comes mostly from the 5f electrons' orbital moment, which needs spin–orbit coupling.", "The isomer shift is against NpAl₂, from the density at the nucleus by a straight line that is fitted to the measured shifts of 6 sites. So few sites, of which only one is in a metal, make the known error itself unsure. The one of Np(VI) was missed by 16 mm/s when it was left out of the fit. We haven't compared this nucleus's calculated couplings with measured ones. Any hyperfine field from the 4f moments of Tb is left out.", "The remaining notes are on the crystal's structure and ground state.", "One compound that might be among its lowest competing phases, Np₂Po₃ (structure by analogy, space group I-42d, with 40 atoms in its primitive cell), went uncalculated, so the energy above the hull may be too low.", "The magnetic order is undecided, since the lowest states are too close to rank with confidence.", "A distortion to a lower symmetry shifts atoms by up to 0.03 Å, which is averaged out in the structure that is given."]}, "run_times": {"this_property": ["Our DFT code, r²SCAN+rVV10 single point with electric field gradients (12 atoms, 576 k-points, spin-polarised, 800 eV cutoff): 7.2 min on 32 vCPUs (AMD EPYC).", "Our DFT code, r²SCAN+rVV10 single point with electric field gradients (12 atoms, 225 k-points, spin-polarised, 800 eV cutoff): 6.6 min on 16 vCPUs (AMD EPYC).", "Together these used 5.6 vCPU-hours."]}}